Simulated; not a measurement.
{"series": "On MgF₂(110), one Mg atom takes one CH₃COO after another", "what_changes": "their number", "about": "These values are gathered from the members' own records, and the series may have further members that aren't given here. A pair of members is compared in the methods that have both. The methods disagree on it if two put it in opposite orders, each by more than any stated margin, and it's otherwise too close to tell if one is within that margin. Signs are counted likewise. A percentage is null where the mean size is within the margin. Agreement between methods doesn't show that they're right.", "quantities": [{"quantity": "the energy to take up the last ligand from its acid, in eV", "methods_and_checks": ["A model of a step in thermal atomic layer etching. Materials and reagents are varied systematically, so this pair needn't be a known or workable etch. Each value is the energy of its equation's right side less the left, so a large positive one is a very unfavourable step. What isn't in square brackets is a gas. Each gas is the one written molecule, though some would condense or form dimers, as those of Al and Ga do strongly. Plane-wave PAW DFT, with no zero-point terms. Learned potentials proposed the structures, r²SCAN+rVV10 converged them, and any other method is a single point on those. RPBE has no dispersion term, so can put a state that dispersion binds, as it does a large adsorbed molecule, far too high. This sort missed our check against the temperatures at which chlorosilanes and TiCl₄ begin to etch fluoride powders, which tests only an order. Over 17 cases, the energy of an atom's whole removal from one flat face in r²SCAN+rVV10 put 28 of 38 like pairs (74%) in the measured order, where the mark was 75% and chance gives 50%. Those cases rest on seven slabs, and no other ligand or sort of surface was tested. With two or more ligands on the atom, one search alone can miss a far lower form. "], "members": [{"member": "1", "note": "[surface] + CH₃COOH → [Mg with 1 CH₃COO] + HF.", "r²SCAN+rVV10": -0.46, "HSE06-D3(BJ)": -0.48, "rev-vdW-DF2": -0.37, "RPBE": 0.07, "ωB97M-V": -0.51}, {"member": "2", "note": "[Mg with 1 CH₃COO] + CH₃COOH → [Mg with 2 CH₃COO] + HF. By a learned potential, the surface with 2 CH₃COO on its Mg atom and 2 F fewer is metastable by about 0.5 eV.", "r²SCAN+rVV10": 0.1, "HSE06-D3(BJ)": 0.12, "rev-vdW-DF2": 0.23, "RPBE": 0.94, "ωB97M-V": 0.04}], "agreement": {"margin": 0.03, "all methods but RPBE": {"on_each_member's_sign": {"agree": 2, "disagree": 0}, "on_each_pair's_order": {"agree": 1, "disagree": 0}}, "all methods": {"on_each_member's_sign": {"agree": 1, "disagree": 1}, "on_each_pair's_order": {"agree": 1, "disagree": 0}}, "HSE06-D3(BJ) against r²SCAN+rVV10": {"on_each_member's_sign": {"agree": 2, "disagree": 0}, "on_each_pair's_order": {"agree": 1, "disagree": 0}, "mean_difference": 0.0, "mean_absolute_difference_as_percent_of_the_mean_size": 7.1, "mean_absolute_difference_in_changes_between_members_as_percent_of_their_mean_size": 7.1}, "rev-vdW-DF2 against r²SCAN+rVV10": {"on_each_member's_sign": {"agree": 2, "disagree": 0}, "on_each_pair's_order": {"agree": 1, "disagree": 0}, "mean_difference": 0.11, "mean_absolute_difference_as_percent_of_the_mean_size": 39.3, "mean_absolute_difference_in_changes_between_members_as_percent_of_their_mean_size": 7.1}, "ωB97M-V against r²SCAN+rVV10": {"on_each_member's_sign": {"agree": 2, "disagree": 0}, "on_each_pair's_order": {"agree": 1, "disagree": 0}, "mean_difference": -0.055, "mean_absolute_difference_as_percent_of_the_mean_size": 19.6, "mean_absolute_difference_in_changes_between_members_as_percent_of_their_mean_size": 1.8}, "RPBE against r²SCAN+rVV10": {"on_each_member's_sign": {"agree": 1, "disagree": 1}, "on_each_pair's_order": {"agree": 1, "disagree": 0}, "mean_difference": 0.685, "mean_absolute_difference_as_percent_of_the_mean_size": 244.6, "mean_absolute_difference_in_changes_between_members_as_percent_of_their_mean_size": 55.4}}}, {"quantity": "the energy for the atom to leave with its ligands, in eV", "methods_and_checks": ["A model of a step in thermal atomic layer etching. Materials and reagents are varied systematically, so this pair needn't be a known or workable etch. Each value is the energy of its equation's right side less the left, so a large positive one is a very unfavourable step. What isn't in square brackets is a gas. Each gas is the one written molecule, though some would condense or form dimers, as those of Al and Ga do strongly. Plane-wave PAW DFT, with no zero-point terms. Learned potentials proposed the structures, r²SCAN+rVV10 converged them, and any other method is a single point on those. RPBE has no dispersion term, so can put a state that dispersion binds, as it does a large adsorbed molecule, far too high. This sort missed our check against the temperatures at which chlorosilanes and TiCl₄ begin to etch fluoride powders, which tests only an order. Over 17 cases, the energy of an atom's whole removal from one flat face in r²SCAN+rVV10 put 28 of 38 like pairs (74%) in the measured order, where the mark was 75% and chance gives 50%. Those cases rest on seven slabs, and no other ligand or sort of surface was tested. With two or more ligands on the atom, one search alone can miss a far lower form. "], "members": [{"member": "1", "note": "[Mg with 1 CH₃COO] → [vacancy] + MgF(CH₃COO). In r²SCAN+rVV10 the vacancy can heal by 1.0 eV.", "r²SCAN+rVV10": 6.19, "HSE06-D3(BJ)": 5.93, "rev-vdW-DF2": 5.39, "RPBE": 3.95, "ωB97M-V": 6.0}, {"member": "2", "note": "[Mg with 2 CH₃COO] → [vacancy] + Mg(CH₃COO)₂. By a learned potential, the surface with 2 CH₃COO on its Mg atom and 2 F fewer is metastable by about 0.5 eV. In r²SCAN+rVV10 the vacancy can heal by 1.0 eV.", "r²SCAN+rVV10": 5.64, "HSE06-D3(BJ)": 5.36, "rev-vdW-DF2": 4.8, "RPBE": 2.72, "ωB97M-V": 5.53}], "agreement": {"margin": 0.03, "all methods but RPBE": {"on_each_member's_sign": {"agree": 2, "disagree": 0}, "on_each_pair's_order": {"agree": 1, "disagree": 0}}, "all methods": {"on_each_member's_sign": {"agree": 2, "disagree": 0}, "on_each_pair's_order": {"agree": 1, "disagree": 0}}, "HSE06-D3(BJ) against r²SCAN+rVV10": {"on_each_member's_sign": {"agree": 2, "disagree": 0}, "on_each_pair's_order": {"agree": 1, "disagree": 0}, "mean_difference": -0.27, "mean_absolute_difference_as_percent_of_the_mean_size": 4.6, "mean_absolute_difference_in_changes_between_members_as_percent_of_their_mean_size": 3.6}, "rev-vdW-DF2 against r²SCAN+rVV10": {"on_each_member's_sign": {"agree": 2, "disagree": 0}, "on_each_pair's_order": {"agree": 1, "disagree": 0}, "mean_difference": -0.82, "mean_absolute_difference_as_percent_of_the_mean_size": 13.9, "mean_absolute_difference_in_changes_between_members_as_percent_of_their_mean_size": 7.3}, "ωB97M-V against r²SCAN+rVV10": {"on_each_member's_sign": {"agree": 2, "disagree": 0}, "on_each_pair's_order": {"agree": 1, "disagree": 0}, "mean_difference": -0.15, "mean_absolute_difference_as_percent_of_the_mean_size": 2.5, "mean_absolute_difference_in_changes_between_members_as_percent_of_their_mean_size": 14.5}, "RPBE against r²SCAN+rVV10": {"on_each_member's_sign": {"agree": 2, "disagree": 0}, "on_each_pair's_order": {"agree": 1, "disagree": 0}, "mean_difference": -2.58, "mean_absolute_difference_as_percent_of_the_mean_size": 43.6, "mean_absolute_difference_in_changes_between_members_as_percent_of_their_mean_size": 123.6}}}, {"quantity": "the energy of the whole removal from this site, in eV", "methods_and_checks": ["A model of a step in thermal atomic layer etching. Materials and reagents are varied systematically, so this pair needn't be a known or workable etch. Each value is the energy of its equation's right side less the left, so a large positive one is a very unfavourable step. What isn't in square brackets is a gas. Each gas is the one written molecule, though some would condense or form dimers, as those of Al and Ga do strongly. Plane-wave PAW DFT, with no zero-point terms. Learned potentials proposed the structures, r²SCAN+rVV10 converged them, and any other method is a single point on those. RPBE has no dispersion term, so can put a state that dispersion binds, as it does a large adsorbed molecule, far too high. This sort missed our check against the temperatures at which chlorosilanes and TiCl₄ begin to etch fluoride powders, which tests only an order. Over 17 cases, the energy of an atom's whole removal from one flat face in r²SCAN+rVV10 put 28 of 38 like pairs (74%) in the measured order, where the mark was 75% and chance gives 50%. Those cases rest on seven slabs, and no other ligand or sort of surface was tested. With two or more ligands on the atom, one search alone can miss a far lower form. "], "members": [{"member": "1", "note": "[surface] + CH₃COOH → [vacancy] + MgF(CH₃COO) + HF. In r²SCAN+rVV10 the vacancy can heal by 1.0 eV.", "r²SCAN+rVV10": 5.72, "HSE06-D3(BJ)": 5.45, "rev-vdW-DF2": 5.02, "RPBE": 4.02, "ωB97M-V": 5.49}, {"member": "2", "note": "[surface] + 2 CH₃COOH → [vacancy] + Mg(CH₃COO)₂ + 2 HF. In r²SCAN+rVV10 the vacancy can heal by 1.0 eV.", "r²SCAN+rVV10": 5.27, "HSE06-D3(BJ)": 5.0, "rev-vdW-DF2": 4.66, "RPBE": 3.73, "ωB97M-V": 5.06}], "agreement": {"margin": 0.03, "all methods but RPBE": {"on_each_member's_sign": {"agree": 2, "disagree": 0}, "on_each_pair's_order": {"agree": 1, "disagree": 0}}, "all methods": {"on_each_member's_sign": {"agree": 2, "disagree": 0}, "on_each_pair's_order": {"agree": 1, "disagree": 0}}, "HSE06-D3(BJ) against r²SCAN+rVV10": {"on_each_member's_sign": {"agree": 2, "disagree": 0}, "on_each_pair's_order": {"agree": 1, "disagree": 0}, "mean_difference": -0.27, "mean_absolute_difference_as_percent_of_the_mean_size": 4.9, "mean_absolute_difference_in_changes_between_members_as_percent_of_their_mean_size": 0.0}, "rev-vdW-DF2 against r²SCAN+rVV10": {"on_each_member's_sign": {"agree": 2, "disagree": 0}, "on_each_pair's_order": {"agree": 1, "disagree": 0}, "mean_difference": -0.655, "mean_absolute_difference_as_percent_of_the_mean_size": 11.9, "mean_absolute_difference_in_changes_between_members_as_percent_of_their_mean_size": 20.0}, "ωB97M-V against r²SCAN+rVV10": {"on_each_member's_sign": {"agree": 2, "disagree": 0}, "on_each_pair's_order": {"agree": 1, "disagree": 0}, "mean_difference": -0.22, "mean_absolute_difference_as_percent_of_the_mean_size": 4.0, "mean_absolute_difference_in_changes_between_members_as_percent_of_their_mean_size": 4.4}, "RPBE against r²SCAN+rVV10": {"on_each_member's_sign": {"agree": 2, "disagree": 0}, "on_each_pair's_order": {"agree": 1, "disagree": 0}, "mean_difference": -1.62, "mean_absolute_difference_as_percent_of_the_mean_size": 29.5, "mean_absolute_difference_in_changes_between_members_as_percent_of_their_mean_size": 35.6}}}, {"quantity": "the energy of the whole removal from the bulk crystal, in eV", "methods_and_checks": ["A model of a step in thermal atomic layer etching. Materials and reagents are varied systematically, so this pair needn't be a known or workable etch. Each value is the energy of its equation's right side less the left, so a large positive one is a very unfavourable step. What isn't in square brackets is a gas. Each gas is the one written molecule, though some would condense or form dimers, as those of Al and Ga do strongly. Plane-wave PAW DFT, with no zero-point terms. Learned potentials proposed the structures, r²SCAN+rVV10 converged them, and any other method is a single point on those. RPBE has no dispersion term, so can put a state that dispersion binds, as it does a large adsorbed molecule, far too high. This sort missed our check against the temperatures at which chlorosilanes and TiCl₄ begin to etch fluoride powders, which tests only an order. Over 17 cases, the energy of an atom's whole removal from one flat face in r²SCAN+rVV10 put 28 of 38 like pairs (74%) in the measured order, where the mark was 75% and chance gives 50%. Those cases rest on seven slabs, and no other ligand or sort of surface was tested. With two or more ligands on the atom, one search alone can miss a far lower form. "], "members": [{"member": "1", "note": "[Mg's share of the crystal] + CH₃COOH → MgF(CH₃COO) + HF.", "r²SCAN+rVV10": 3.89, "HSE06-D3(BJ)": 3.74, "rev-vdW-DF2": 3.41, "RPBE": 2.69, "ωB97M-V": 3.71}, {"member": "2", "note": "[Mg's share of the crystal] + 2 CH₃COOH → Mg(CH₃COO)₂ + 2 HF.", "r²SCAN+rVV10": 3.44, "HSE06-D3(BJ)": 3.29, "rev-vdW-DF2": 3.05, "RPBE": 2.4, "ωB97M-V": 3.29}], "agreement": {"margin": 0.03, "all methods but RPBE": {"on_each_member's_sign": {"agree": 2, "disagree": 0}, "on_each_pair's_order": {"agree": 1, "disagree": 0}}, "all methods": {"on_each_member's_sign": {"agree": 2, "disagree": 0}, "on_each_pair's_order": {"agree": 1, "disagree": 0}}, "HSE06-D3(BJ) against r²SCAN+rVV10": {"on_each_member's_sign": {"agree": 2, "disagree": 0}, "on_each_pair's_order": {"agree": 1, "disagree": 0}, "mean_difference": -0.15, "mean_absolute_difference_as_percent_of_the_mean_size": 4.1, "mean_absolute_difference_in_changes_between_members_as_percent_of_their_mean_size": 0.0}, "rev-vdW-DF2 against r²SCAN+rVV10": {"on_each_member's_sign": {"agree": 2, "disagree": 0}, "on_each_pair's_order": {"agree": 1, "disagree": 0}, "mean_difference": -0.435, "mean_absolute_difference_as_percent_of_the_mean_size": 11.9, "mean_absolute_difference_in_changes_between_members_as_percent_of_their_mean_size": 20.0}, "ωB97M-V against r²SCAN+rVV10": {"on_each_member's_sign": {"agree": 2, "disagree": 0}, "on_each_pair's_order": {"agree": 1, "disagree": 0}, "mean_difference": -0.165, "mean_absolute_difference_as_percent_of_the_mean_size": 4.5, "mean_absolute_difference_in_changes_between_members_as_percent_of_their_mean_size": 6.7}, "RPBE against r²SCAN+rVV10": {"on_each_member's_sign": {"agree": 2, "disagree": 0}, "on_each_pair's_order": {"agree": 1, "disagree": 0}, "mean_difference": -1.12, "mean_absolute_difference_as_percent_of_the_mean_size": 30.6, "mean_absolute_difference_in_changes_between_members_as_percent_of_their_mean_size": 35.6}}}]}